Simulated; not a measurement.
{"formula": "AmGe2VO7", "space_group": "C2", "property": "band gap", "method": {"name": "HSE06, without phonons or spin–orbit coupling", "program": "our DFT code", "known_error": "We have no test on such magnets, and in our tests on four magnetic dioxides of actinides HSE06 missed the measured gap by 0.3 eV on average."}, "notes": ["The least direct gap is taken within one spin.", "With americium this gap may depend on the code: in our one test, of its diiodide, VASP's was 0.4 eV narrower than our DFT code's.", "HSE06's band edges were sought on its k-mesh, at points where the ground state's bands lie at or near their edges, and where its own levels pointed to a narrower gap. So a place that symmetry doesn't fix is usually taken from those bands, and is only rough.", "HSE06 can hold up moments and open a false gap in a compound that is really a metal, as many with one d electron or a mixed valence are.", "Excitations within a partly filled d shell can absorb light far below this gap.", "Spin–orbit coupling, which is left out, splits a partly filled f shell, and may change this gap markedly.", "Coordinates of k are in the reciprocal axes of the conventional cell.", "The remaining notes are on the crystal's structure and ground state.", "Nearly all the compounds of Am from which the hull is built are copies of like elements' compounds, so a missing competing phase is likelier than usual.", "A partly filled 5f shell has several states in r²SCAN, and a calculation can end in one that is up to 0.1 eV per atom above the lowest, with another gap and another ranking of the magnetic orders. In our tests against measurement, r²SCAN bound trivalent americium too weakly, by about 0.8 eV for each Am atom, and tetravalent by 0.4. So it can make americium divalent where it really isn't.", "The ground state's moments on americium are the spins alone, without the orbital moments that spin–orbit coupling brings. In trivalent americium, the usual kind, the orbital moment cancels the spin, so americium may really have no moment.", "r²SCAN puts the filled 5f levels of americium too high and the empty ones too low, so the real gap may be much wider than r²SCAN's, as it was by 1.5 to 2 eV in our tests of three dioxides.", "r²SCAN+U can choose the wrong magnetic order, or give one to a crystal that really has none."], "caution": "The crystal's structure or ground state is in some doubt; see the notes after the results.", "values": {"band_gap_eV": 2.83, "gap_type": "indirect", "valence_top_at": "near k = (0.57, 0, −0.25)", "conduction_bottom_at": "near k = (0.58, 0, 0.1)", "least_direct_gap_eV": 2.91, "least_direct_gap_at": "near k = (0.58, 0, −0.11)", "band_gap_with_spin_orbit_eV": null, "sizes_of_the_largest_moments_within_atomic_spheres_μB": {"Am": 5.4, "V": 1.54}}, "structure": {"cell": {"a": 6.902, "b": 8.652, "c": 4.819, "beta": 99.6}, "sites": [["Am", "2a", 0, 0, 0], ["Ge", "4c", 0.224, 0.2774, 0.4232], ["V", "2a", 0, 0.5992, 0], ["O", "2b", 0, 0.1959, 0.5], ["O", "4c", 0.1141, 0.7855, 0.2602], ["O", "4c", 0.1938, 0.4474, 0.2289], ["O", "4c", 0.219, 0.6263, 0.7924]], "relaxed_in": "r²SCAN+U (U = 1 eV on V)", "starting_structure": "a guess, made by putting other elements into another crystal's structure, with its cell estimated from like compounds, by learned potentials and a fit to DFT's volumes"}, "ground_state": {"method": "r²SCAN+U", "program": "our DFT code", "energy_above_hull_meV_per_atom": 34, "band_gap_eV": 0.51, "band_gap_with_spin_orbit_eV": 0.39, "magnetic_order": "ferromagnetic", "kind_of_order_is_decided_in_this_method": false}, "notes_on_the_results": {"notes": ["Both edges belong to the majority spin.", "HSE06 with spin–orbit coupling isn't set up here for magnets. The change that the coupling makes in r²SCAN+U would leave a gap of 2.71 eV, but what it does to this partly filled shell there needn't hold in HSE06.", "The remaining notes are on the crystal's structure and ground state.", "The magnetic order is undecided, since the lowest states are too close to rank with confidence."]}, "run_times": {"this_property": ["Our DFT code, HSE06 single point with band energies, 2 runs (11 atoms, 54 k-points, bands at 7 k-points, spin-polarised): 3.5 to 3.9 min each on 16 vCPUs (Intel Xeon).", "Our DFT code, PBEsol+U single point, 3 runs (11 atoms, 3×3×3 k-mesh, spin-polarised): 20 to 44 s each on 4 vCPUs (Intel Xeon), summing to 1.8 min.", "Our DFT code, PBEsol+U search for the lowest filling of the orbitals (11 atoms, 3×3×3 k-mesh, spin-polarised, light settings): 2.1 min on 4 vCPUs (Intel Xeon).", "Together these used 2.2 vCPU-hours."]}}